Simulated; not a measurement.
{"formula": "BaSnO3", "space_group": "Pm-3m", "property": "relaxed structure and ground state", "method": {"name": "LAK", "program": "VASP 6.6.1", "in_general": "The crystal is relaxed with density functional theory in VASP, a plane-wave PAW code, using LAK, a meta-GGA functional, with spin. DFT starts from a learned potential's guess (PET-MAD or PET-OMat) where that lies near the starting structure, and from the starting structure too where the guess goes far. A few collinear magnetic orders are tried wherever a moment survives, and the relaxation keeps the starting symmetry unless such an order lowers it. All this is at 0 K, for perfectly ordered crystals, without zero-point energy, spin–orbit coupling, a Hubbard U or long-range dispersion forces. VASP gives the energies, forces and stresses, and our own optimiser moves the atoms and the cell, with the stress corrected for the finite cutoff."}, "structure": {"cell": {"a": 4.163}, "sites": [["Ba", "1a", 0, 0, 0], ["Sn", "1b", 0.5, 0.5, 0.5], ["O", "3c", 0, 0.5, 0.5]], "relaxed_in": "LAK", "starting_structure": "a measured one from the Crystallography Open Database", "before_relaxation": {"space_group": "Pm-3m", "cell": {"a": 4.108}, "sites": [["Ba", "1a", 0, 0, 0], ["Sn", "1b", 0.5, 0.5, 0.5], ["O", "3c", 0, 0.5, 0.5]]}}, "values": {"volume_Å3_per_atom": 14.43, "density_g_per_cm3": 7.0, "formation_energy_eV_per_atom": -2.469, "band_gap_eV": 1.68, "least_direct_gap_eV": 2.17, "magnetic_order": "none"}, "measured": ["Measured at an unlisted temperature: a = 4.108 Å (Megaw, Proceedings of the Physical Society, London 58, 133, 1946; COD 1538370). Cells that old were often given in kX units, and so may be 0.2% too short. The relaxed volume is 4.1% larger."], "notes_on_the_results": {"notes": ["Relaxed BaSnO₃: space group Pm-3m, 5 atoms in the primitive cell, 14.43 Å³ per atom, 7.00 g/cm³", "Neighbours: Ba has 12 O at 2.94 Å [BaO₁₂ cuboctahedron]. Sn has 6 O at 2.08 Å [SnO₆ octahedron]. O has 2 Sn at 2.08 Å (180° apart) and 4 Ba at 2.94 Å. The shortest Ba–Sn distance is 3.61 Å.", "Formation energy: −2.469 eV per atom, from bcc Ba (space group Im-3m), grey Sn (space group Fd-3m) and O₂ molecules.", "Magnetism: no moments survive from a start with parallel spins.", "Band gap (LAK): 1.68 eV, indirect, from R to Γ. The least direct gap is 2.17 eV, at Γ."]}, "run_times": {"this_calculation": ["VASP, LAK single point, 2 runs (5 atoms): 52 s (256 k-points) and 63 s (5×5×5 k-mesh, spin-polarised, light settings) on 4 vCPUs.", "The learned potential PET-OMat, finite-difference Hessian to precondition DFT's relaxation (5 atoms): 8 s on 4 vCPUs (AMD EPYC).", "VASP, LAK relaxation (5 atoms, 5×5×5 k-mesh, 3 steps): 2.0 min on 4 vCPUs (AMD EPYC).", "VASP, LAK single point with band energies (5 atoms, 128 k-points, bands at 52 k-points): 93 s on 4 vCPUs (AMD EPYC).", "Together these used 23 vCPU-minutes."]}}